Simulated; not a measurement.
{"formula": "Sr3NdTi4O12", "space_group": "Pm", "property": "magnetic ground state among collinear orders", "method": {"name": "r²SCAN+U (U = 1.4 eV on Ti)", "program": "our DFT code", "known_error": "On oxides and halides with a U in our tests, it told rightly whether a magnet has a net moment or is an antiferromagnet in 158 of 184, missed measured ordered moments by 0.3 μB on average, and gave an order to 10 of 11 that really have none. Its competing phases and elements may have used any of our builds. Put on one zero, their energies agreed within 0.13 meV per atom in nine of ten, but about one magnetic run in fifty ended in another state."}, "notes": ["The moments are spins alone, and a site's is that within a sphere whose radius is about 0.4 of its atom's shortest bond.", "A label such as Ti1 counts that element's sites, in the structure's order.", "The polarisation is averaged over about 0.1 eV.", "Nd is calculated as trivalent, with its 4f electrons held in the core, so their moment and levels are left out. Its PAW file is pslibrary's, regenerated with an added f projector that was set by agreement with VASP."], "caution": "Some of these results are doubtful; see the notes after them.", "structure": {"cell": {"a": 5.53, "b": 7.798, "c": 5.543, "beta": 89.86}, "sites": [["Sr", "1a", 0, 0, 0], ["Sr", "1a", 0.4974, 0, 0.4929], ["Sr", "1b", 0.5188, 0.5, 0.5018], ["Nd", "1b", 0.0314, 0.5, 0.9989], ["Ti", "2c", 0.0078, 0.2494, 0.498], ["Ti", "2c", 0.5099, 0.2494, 0.0009], ["O", "1a", 0.0009, 0, 0.5426], ["O", "1a", 0.5196, 0, 0.9523], ["O", "1b", 0.0139, 0.5, 0.4373], ["O", "1b", 0.4853, 0.5, 0.045], ["O", "2c", 0.2408, 0.2267, 0.2331], ["O", "2c", 0.2671, 0.2763, 0.7401], ["O", "2c", 0.7422, 0.2341, 0.2649], ["O", "2c", 0.7804, 0.2878, 0.7723]], "relaxed_in": "r²SCAN+U (U = 1.4 eV on Ti)", "starting_structure": "a guess, made by putting other elements into another crystal's structure, and relaxing or resizing it with learned potentials"}, "values": {"magnetic_order_without_4f_moments": "ferromagnetic", "kind_of_order_is_decided_in_this_method": false, "net_moment_without_4f_moments_μB_per_formula_unit": 1.0, "magnetisation_without_4f_moments_T": 0.049, "site_moments_without_4f_moments_μB": {"Ti1": 0.2, "Ti2": 0.19}, "spin_polarisation_at_fermi_level_percent_without_4f_moments": 91, "list_of_orders": [{"order": "parallel spins", "energy_meV_per_magnetic_atom": 0}, {"order": "parallel spins (0.2 μB on only half of the Ti)", "energy_meV_per_magnetic_atom": 5.3}, {"order": "parallel spins on Ti1 with the smaller Ti1 and Ti2 opposed (0.2 μB on only 1/4 of the Ti)", "energy_meV_per_magnetic_atom": 5.7}, {"order": "no moments", "energy_meV_per_magnetic_atom": 11.6}]}, "ground_state": {"method": "r²SCAN+U", "program": "our DFT code", "energy_above_hull_meV_per_atom": 0}, "notes_on_the_results": {"notes": ["By their coarse meshes of k-points, the list's energies can be several meV off.", "The magnetic order is undecided, since a rougher run with opposed spins, which are slight within the atomic spheres, ended near or below parallel spins and wasn't followed up. The values are for the lowest of the other states. The pairs that O bridges at over 140° are Ti–O–Ti at 3.90 Å (160 to 170°) and 3.94 Å (167°).", "No state is clearly lower than this one, of those found from 34 collinear starts. The list's distances and energies, per Ti, are from rougher runs with fewer k-points, on the structure relaxed from parallel spins. With the full k-points, and relaxed only where that promised a gain, the best other state lies 7.3 meV per Ti higher. One rougher run, whose opposed spins are slight within the atomic spheres, ended 3.4 meV per Ti above parallel spins, and isn't counted among the other states. So parallel spins may lead by less or not at all.", "The electrons with a U may settle in several states, and this is the lowest that a search found in this cell.", "The ground state's Fermi level lies about 0.5 eV above a gap of about 2.7 eV, with 1 electron between them for every 20 atoms. The minority spin has a gap of 3.30 eV, with the Fermi level within 0.05 eV of its upper edge.", "The crystal comes out as a metal with its U, which suits insulators: a U favours moments, and an order of charges or orbitals that would open a gap can be missed."]}}